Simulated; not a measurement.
{"series": "Permittivity and gap: perovskite CaTiO₃ with 1 Mg for Ti in 8 formula units, made neutral, in the lowest arrangement found, stress-free", "what_changes": "what makes it neutral", "about": "These values are gathered from the members' own records, and the series may have further members that aren't given here. A pair of members is compared in the methods that have both. The methods disagree on it if two put it in opposite orders, each by more than any stated margin, and it's otherwise too close to tell if one is within that margin. Signs are counted likewise. A percentage is null where the mean size is within the margin. Agreement between methods doesn't show that they're right.", "quantities": [{"quantity": "1000 over the mean static permittivity", "methods_and_checks": ["DFT in VASP at 0 K, in small ordered cells, from structures that the learned potential PET-MAD proposed. Each functional has its own relaxations. A ferroelectric cell's permittivity is that of one frozen domain. So a dopant or strain that makes it more polar can lower it here, and yet raise it at room temperature, by bringing the Curie point nearer. No such permittivity has a check against measurements. Of the checks against measurements that bear on such cells, r²SCAN+rVV10 passed 2 and missed 3, as the members' records say. It missed the check of changes with doping and alloying. A doped cell is one arrangement in one shape of cell, either of which can decide the sign of a change. Undoped CaTiO₃'s permittivity in r²SCAN+rVV10 is about 290 to 590 along its axes, against a measured 170 at room temperature (quoted by Železný and others)."], "members": [{"member": "1 O vacancy", "note": "By formal charges, its ions' shifts give a polarisation in µC/cm² of 6.8 in r²SCAN+rVV10, 6.5 in PBEsol and 5.4 in the LDA. Its own record lists a doubt.", "r²SCAN+rVV10": 8.2, "PBEsol": 7.0, "LDA": 9.8}, {"member": "1 W for Ti", "note": "As the cell repeats, its added W and Mg atoms form endless rows of sites under 4 Å apart. By formal charges, its ions' shifts give a polarisation in µC/cm² of 4.3 in r²SCAN+rVV10, 4.8 in PBEsol and 2.6 in the LDA. Its own record lists a doubt.", "r²SCAN+rVV10": 6.0, "PBEsol": 4.6, "LDA": 7.7}, {"member": "2 La for Ca", "note": "As the cell repeats, its added La and Mg atoms form endless rows of sites under 4 Å apart. By formal charges, its ions' shifts give a polarisation in µC/cm² of 7.5 in r²SCAN+rVV10, 8.7 in PBEsol and 4.2 in the LDA. Its own record lists a doubt.", "r²SCAN+rVV10": 8.6, "PBEsol": 8.2, "LDA": 9.0}, {"member": "2 Nb for Ti", "note": "As the cell repeats, its added Mg and Nb atoms form endless sheets of sites under 4 Å apart. By formal charges, its ions' shifts give a polarisation in µC/cm² of 4.8 in r²SCAN+rVV10, 5.2 in PBEsol and 3.6 in the LDA. Its own record lists a doubt.", "r²SCAN+rVV10": 6.5, "PBEsol": 6.3, "LDA": 7.7}, {"member": "2 Ta for Ti", "note": "As the cell repeats, its added Mg and Ta atoms form endless sheets of sites under 4 Å apart. By formal charges, its ions' shifts give a polarisation in µC/cm² of 4.6 in r²SCAN+rVV10, 4.9 in PBEsol and 3.6 in the LDA. Its own record lists a doubt.", "r²SCAN+rVV10": 8.6, "PBEsol": 8.4, "LDA": 8.6}], "agreement": {"margin": 0.3, "all methods": {"on_each_member's_sign": {"agree": 5, "disagree": 0}, "on_each_pair's_order": {"agree": 6, "disagree": 2, "too_close_to_tell": 2}}, "PBEsol against r²SCAN+rVV10": {"on_each_member's_sign": {"agree": 5, "disagree": 0}, "on_each_pair's_order": {"agree": 9, "disagree": 0, "too_close_to_tell": 1}, "mean_difference": -0.68, "mean_absolute_difference_as_percent_of_the_mean_size": 9.0, "mean_absolute_difference_in_changes_between_members_as_percent_of_their_mean_size": 46.6}, "LDA against r²SCAN+rVV10": {"on_each_member's_sign": {"agree": 5, "disagree": 0}, "on_each_pair's_order": {"agree": 6, "disagree": 2, "too_close_to_tell": 2}, "mean_difference": 0.98, "mean_absolute_difference_as_percent_of_the_mean_size": 12.9, "mean_absolute_difference_in_changes_between_members_as_percent_of_their_mean_size": 63.0}}}, {"quantity": "the permittivity between fields of ±1 MV/cm along the most polarisable axis", "methods_and_checks": ["DFT in VASP at 0 K, in small ordered cells, from structures that the learned potential PET-MAD proposed. Each functional has its own relaxations. Of the checks against measurements that bear on such cells, r²SCAN+rVV10 passed none and missed 1, as the members' records say. A doped cell is one arrangement in one shape of cell, either of which can decide the sign of a change."], "members": [{"member": "1 O vacancy", "note": "The field switches it in r²SCAN+rVV10. Its own record lists a doubt.", "r²SCAN+rVV10": 115.0, "PBEsol": 126.0, "LDA": 90.4}, {"member": "1 W for Ti", "note": "As the cell repeats, its added W and Mg atoms form endless rows of sites under 4 Å apart. Its own record lists a doubt.", "r²SCAN+rVV10": 138.0, "PBEsol": 151.0, "LDA": 112.0}, {"member": "2 La for Ca", "note": "As the cell repeats, its added La and Mg atoms form endless rows of sites under 4 Å apart. Its own record lists a doubt.", "r²SCAN+rVV10": 123.0, "PBEsol": 134.0, "LDA": 103.0}, {"member": "2 Nb for Ti", "note": "As the cell repeats, its added Mg and Nb atoms form endless sheets of sites under 4 Å apart. Its own record lists a doubt.", "r²SCAN+rVV10": 140.0, "PBEsol": 150.0, "LDA": 110.0}, {"member": "2 Ta for Ti", "note": "As the cell repeats, its added Mg and Ta atoms form endless sheets of sites under 4 Å apart. The field switches it in r²SCAN+rVV10 and PBEsol. Its own record lists a doubt.", "r²SCAN+rVV10": 122.0, "PBEsol": 132.0, "LDA": 99.1}], "agreement": {"margin": 3.4, "all methods": {"on_each_member's_sign": {"agree": 5, "disagree": 0}, "on_each_pair's_order": {"agree": 8, "disagree": 0, "too_close_to_tell": 2}}, "PBEsol against r²SCAN+rVV10": {"on_each_member's_sign": {"agree": 5, "disagree": 0}, "on_each_pair's_order": {"agree": 8, "disagree": 0, "too_close_to_tell": 2}, "mean_difference": 11.0, "mean_absolute_difference_as_percent_of_the_mean_size": 8.6, "mean_absolute_difference_in_changes_between_members_as_percent_of_their_mean_size": 10.6}, "LDA against r²SCAN+rVV10": {"on_each_member's_sign": {"agree": 5, "disagree": 0}, "on_each_pair's_order": {"agree": 8, "disagree": 0, "too_close_to_tell": 2}, "mean_difference": -24.7, "mean_absolute_difference_as_percent_of_the_mean_size": 19.4, "mean_absolute_difference_in_changes_between_members_as_percent_of_their_mean_size": 35.0}}}, {"quantity": "the gap, in eV", "methods_and_checks": ["DFT in VASP at 0 K, in small ordered cells, from structures that the learned potential PET-MAD proposed. Each functional has its own relaxations, but for the hybrids and any G₀W₀, which are on the r²SCAN+rVV10 structures. Of the checks against measurements that bear on such cells, HSE06 passed 1 and missed none, as the members' records say. A doped cell is one arrangement in one shape of cell, either of which can decide the sign of a change."], "members": [{"member": "1 O vacancy", "note": "Its own record lists a doubt.", "r²SCAN+rVV10": 2.71, "PBEsol": 2.35, "LDA": 2.32, "HSE06": 3.89, "dielectric-dependent hybrid": 3.97}, {"member": "1 W for Ti", "note": "As the cell repeats, its added W and Mg atoms form endless rows of sites under 4 Å apart. Its own record lists a doubt.", "r²SCAN+rVV10": 2.3, "PBEsol": 1.97, "LDA": 1.85, "HSE06": 3.35, "dielectric-dependent hybrid": 3.45}, {"member": "2 La for Ca", "note": "As the cell repeats, its added La and Mg atoms form endless rows of sites under 4 Å apart. Its own record lists a doubt.", "r²SCAN+rVV10": 2.7, "PBEsol": 2.33, "LDA": 2.24, "HSE06": 3.86, "dielectric-dependent hybrid": 3.88}, {"member": "2 Nb for Ti", "note": "As the cell repeats, its added Mg and Nb atoms form endless sheets of sites under 4 Å apart. Its own record lists a doubt.", "r²SCAN+rVV10": 2.74, "PBEsol": 2.37, "LDA": 2.28, "HSE06": 3.86, "dielectric-dependent hybrid": 3.95}, {"member": "2 Ta for Ti", "note": "As the cell repeats, its added Mg and Ta atoms form endless sheets of sites under 4 Å apart. Its own record lists a doubt.", "r²SCAN+rVV10": 2.77, "PBEsol": 2.39, "LDA": 2.31, "HSE06": 3.93, "dielectric-dependent hybrid": 4.05}], "agreement": {"margin": 0.02, "all methods": {"on_each_member's_sign": {"agree": 5, "disagree": 0}, "on_each_pair's_order": {"agree": 5, "disagree": 1, "too_close_to_tell": 4}}, "PBEsol against r²SCAN+rVV10": {"on_each_member's_sign": {"agree": 5, "disagree": 0}, "on_each_pair's_order": {"agree": 7, "disagree": 0, "too_close_to_tell": 3}, "mean_difference": -0.362, "mean_absolute_difference_as_percent_of_the_mean_size": 13.7, "mean_absolute_difference_in_changes_between_members_as_percent_of_their_mean_size": 11.2}, "LDA against r²SCAN+rVV10": {"on_each_member's_sign": {"agree": 5, "disagree": 0}, "on_each_pair's_order": {"agree": 7, "disagree": 1, "too_close_to_tell": 2}, "mean_difference": -0.444, "mean_absolute_difference_as_percent_of_the_mean_size": 16.8, "mean_absolute_difference_in_changes_between_members_as_percent_of_their_mean_size": 15.3}, "HSE06 against r²SCAN+rVV10": {"on_each_member's_sign": {"agree": 5, "disagree": 0}, "on_each_pair's_order": {"agree": 7, "disagree": 1, "too_close_to_tell": 2}, "mean_difference": 1.13, "mean_absolute_difference_as_percent_of_the_mean_size": 42.9, "mean_absolute_difference_in_changes_between_members_as_percent_of_their_mean_size": 30.6}, "dielectric-dependent hybrid against r²SCAN+rVV10": {"on_each_member's_sign": {"agree": 5, "disagree": 0}, "on_each_pair's_order": {"agree": 8, "disagree": 0, "too_close_to_tell": 2}, "mean_difference": 1.22, "mean_absolute_difference_as_percent_of_the_mean_size": 46.0, "mean_absolute_difference_in_changes_between_members_as_percent_of_their_mean_size": 34.7}}}]}